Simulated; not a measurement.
{"formula": "KNi2In9", "space_group": "P6/mmm", "property": "orbital make-up of the electronic states", "method": {"name": "r²SCAN, with Löwdin's projections of the states", "program": "our DFT code", "known_error": "In our tests on 61 crystals, our DFT code and VASP agreed within 0.05 eV on a centre and 1 point on a share nine times in ten, but another choice of orbitals often changes a share by 10 to 60% of itself, and typically moves a centre by 0.1 eV, or by 0.3 for an early metal's d and 0.7 for a metal's p."}, "notes": ["Our DFT code projects the states on free atoms' orbitals, made orthogonal by Löwdin's method, and our own script averages over energy, so counts and shares are approximate.", "A shell's centre is the mean energy of the middle 80% of its filled states, over all its element's atoms, and its marks are the means around their 10% and 90% points. Its count includes its share of the bonds, so a formally empty shell has one too.", "Energies are from the Fermi level, and states are counted down to −12 eV, or −17 for K 3p, In 5s and In 5p. A shell may have gaps between its marks, so its centre is a mean and needn't be a level. Weight in a distant band can pull a mark far out, and the centre too.", "Densities of states are of both spins, and are converged to about 5%, except beside narrow peaks and in dips. Those at the Fermi level are averaged over about 0.1 eV, so beside a steep edge they take in its tail.", "The empty d shell of K isn't projected on, though those of Ca, Sr and Ba are. So the other atoms' figures take in part of that weight, and can read up to about a fifth higher than they would beside one of those three.", "The rest of the states lies in shells that aren't named, such as most elements' outer s, or in no orbital, as between the atoms. Most metals' empty p shells aren't projected on, so their neighbours' counts and shares take in part of that weight.", "These states are calculated without spin–orbit coupling, which would split In 5p."], "structure": {"cell": {"a": 8.742, "c": 4.339}, "sites": [["K", "1a", 0, 0, 0], ["Ni", "2c", "1/3", "2/3", 0], ["In", "3f", 0.5, 0, 0], ["In", "6m", 0.209, 0.418, 0.5]], "relaxed_in": "r²SCAN", "starting_structure": "a measured one from the Crystallography Open Database"}, "values": {"filled_shells": {"K 3p": {"electrons_per_atom": 6.0, "centre_eV": -15.6, "lower_mark_eV": -15.7, "upper_mark_eV": -15.5}, "Ni 3d": {"electrons_per_atom": 8.9, "centre_eV": -2.2, "lower_mark_eV": -3.2, "upper_mark_eV": -1.3}, "In 5s": {"electrons_per_atom": 1.2, "centre_eV": -5.59, "lower_mark_eV": -9.1, "upper_mark_eV": -1.9}, "In 5p": {"electrons_per_atom": 2.0, "centre_eV": -3.57, "lower_mark_eV": -8.0, "upper_mark_eV": -0.9}}, "states_at_the_fermi_level_per_eV_per_atom": 0.3, "mean_states_per_eV_per_atom_in_ranges_from_the_fermi_level": {"−1.5 to 0 eV": 0.4, "−0.3 to 0 eV": 0.3, "0 to 0.3 eV": 0.33, "0 to 1.5 eV": 0.41}, "shares_at_the_fermi_level_percent": {"In 5p": 42, "In 5s": 29, "Ni 3d": 23, "the rest": 5}, "states_at_the_fermi_level_per_eV_per_atom_of_its_element": {"Ni 3d": 0.42, "In 5s": 0.12, "In 5p": 0.17}}, "ground_state": {"method": "r²SCAN", "program": "our DFT code", "energy_above_hull_meV_per_atom": 11, "magnetic_order": "none"}, "notes_on_the_results": {"notes": ["Within 1.5 eV of the Fermi level the density of states, per eV and atom and averaged over about 0.1 eV, is highest (0.79) at the lower end of that range. Within 1.5 eV of the Fermi level it is lowest (0.20) at −0.40 eV."]}, "run_times": {"this_property": ["Our DFT code, r²SCAN single point with density of states (12 atoms, 200 k-points, 1,215-point k-mesh for the density of states): 21 s on 16 vCPUs (AMD EPYC)."]}}